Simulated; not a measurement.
{"formula": "Mn2FeGa", "space_group": "Imm2", "property": "relaxed structure and formation energy", "method": {"name": "r²SCAN", "program": "dft", "known_error": "On magnetic metals in our tests, it missed measured formation enthalpies by 0.08 eV per atom and volumes by 2% on average. Its competing phases and elements may have used any of our builds. Put on one zero, their energies agreed within 0.13 meV per atom in nine of ten, but about one magnetic run in fifty ended in another state."}, "notes": ["A learned potential took the relaxation's first steps, and DFT finished it. No distortion of lower symmetry was looked for, except any that an order of spins or orbitals brings, so the crystal may be unstable against one.", "The hull is built from a list of measured and predicted phases of these elements, in the same method. Most of those were relaxed by a learned potential and then loosely by DFT, which in a few left the potential's cell as it was.", "In our tests the cohesive energies of 22 transition metals missed by 0.4 eV per atom on average, and a compound carries its elements' errors in proportion.", "The states at the Fermi level are averaged over about 0.1 eV.", "A label such as Mn1 counts that element's sites, in the structure's order.", "The formation energy is relative to antiferromagnetic δ-Mn (lower in r²SCAN than its usual form), ferromagnetic bcc Fe and α-Ga.", "r²SCAN puts the magnetic metals Cr, Fe and Co too low in energy beside many of their compounds, so one that has been made can seem unstable, most of all where that element is among its competing phases. In our tests, the formation energies of CoSb, Co₂P, Zr₂Co, HfCo₂, FeGe, FeSi and Cr₃Si lay about 0.1 to 0.2 eV per atom above measured ones, but those of Pt's alloys with Cr or Fe (CrPt₃, FePt, FePt₃ and Fe₃Pt) lay about as far below.", "r²SCAN can give a metal moments that are too large, or that the real one lacks, and can choose the wrong order.", "r²SCAN's large moments on Mn made several metals' volumes over 5% too large in our tests."], "values": {"formation_energy_eV_per_atom": -0.126, "energy_above_hull_meV_per_atom": 31, "cohesive_energy_eV_per_atom": 3.62, "band_gap_eV": 0.0, "states_at_fermi_level_per_eV_per_atom": 0.32, "unenhanced_sommerfeld_coefficient_mJ_per_K2_per_mol_of_atoms": 0.75, "density_g_per_cm3": 7.59, "volume_Å3_per_atom": 12.87, "magnetic_order": "ferrimagnetic", "kind_of_order_is_decided_in_this_method": true, "net_moment_μB_per_formula_unit": 0.93, "dimensions_of_bonding": 3, "is_polar": true, "nearest_neighbours_Å": {"Mn–Fe": 2.61, "Mn–Ga": 2.61}, "neighbours": {"Mn1": "4 Fe at 2.61 Å, 4 Mn (2 at 2.62 and 2 at 2.67 Å) and 4 Ga (2 at 2.63 and 2 at 2.66 Å) [cuboctahedron]", "Mn2": "4 Ga at 2.61 Å, 4 Fe (2 at 2.61 and 2 at 2.67 Å) and 4 Mn (2 at 2.62 and 2 at 2.67 Å) [cuboctahedron]", "Fe": "8 Mn (6 at 2.61 and 2 at 2.67 Å) and 4 Ga (2 at 2.61 and 2 at 2.68 Å) [cuboctahedron]", "Ga": "8 Mn (4 at 2.61, 2 at 2.63 and 2 at 2.66 Å) and 4 Fe (2 at 2.61 and 2 at 2.68 Å) [cuboctahedron]"}, "shortest_distances_of_other_pairs_Å": {"Fe–Fe": 3.61, "Ga–Ga": 3.61}, "lowest_mixture_of_other_formulas": [{"formula": "Mn3Ga", "space_group": "I4/mmm", "share_of_atoms": 0.667, "formation_energy_eV_per_atom": -0.172, "structure_is_from": "the Materials Project"}, {"formula": "Fe3Ga", "space_group": "Pm-3m", "share_of_atoms": 0.333, "formation_energy_eV_per_atom": -0.126, "structure_is_from": "the Materials Project"}], "energy_above_that_mixture_meV_per_atom": 31}, "measured": ["Measured on Mn2FeGa (tetragonal Heusler (D0_22-type), I4/mmm): saturation moment per atom 0.1775 μB (5 K, magnetometry)."], "structure": {"cell": {"a": 3.614, "b": 3.761, "c": 7.576}, "sites": [["Mn", "2a", 0, 0, 0], ["Mn", "2b", 0, 0.5, 0.2497], ["Fe", "2a", 0, 0, 0.5004], ["Ga", "2b", 0, 0.5, 0.7519]], "relaxed_in": "r²SCAN", "before_relaxation": {"source": "a calculated one from the Open Quantum Materials Database", "space_group": "F-43m", "cell": {"a": 5.748}, "sites": [["Mn", "4a", 0, 0, 0], ["Mn", "4c", 0.25, 0.25, 0.25], ["Fe", "4b", 0.5, 0.5, 0.5], ["Ga", "4d", 0.75, 0.75, 0.75]]}}, "notes_on_the_results": {"notes": ["The crystal's relaxation began in space group F-43m with 4 atoms in the primitive cell, and didn't keep that symmetry.", "Another structure of this formula, one built by analogy with a form of Co₂FeGa, in space group Fm-3m, lies 33 meV per atom above the crystal."]}, "run_times": {"relaxation_and_ground_state": ["The learned potential PET-OMat, first guess at the structure, which DFT may not use (4 atoms): 9 s on 4 vCPUs (Intel Xeon).", "r²SCAN single point, 57 runs (spin-polarised): from 4 s (4 atoms, 8×8×8 k-mesh, light settings) to 98 s (8 atoms, 2,000 k-points) on 4 vCPUs, summing to 19 min.", "r²SCAN relaxation, 23 runs (spin-polarised): from 6 s (4 atoms, 9×9×9 k-mesh, 5 steps) to 6.5 min (4 atoms, 3,888 k-points, 6 steps) on 4 vCPUs, summing to 31 min.", "r²SCAN relaxation (4 atoms, 16×16×16 k-mesh, spin-polarised, 4 steps): 9 s on 16 vCPUs (AMD EPYC).", "r²SCAN single point (4 atoms, 600 k-points, spin-polarised, light settings): 35 s on 4 vCPUs (Intel Xeon).", "r²SCAN single point with band energies (4 atoms, 2,000 k-points, bands at 605 k-points, spin-polarised): 86 s on 4 vCPUs (Intel Xeon).", "Together these used 3.5 vCPU-hours."]}}